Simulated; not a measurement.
{"material": "amorphous SiO₂/largely crystalline HfO₂ with an oxide layer of 75% P and 25% Pa", "family": "dipole layers between amorphous silica and largely crystalline hafnia", "design": {"dopant": "P", "codopant": "Pa", "share": 25}, "added_cations_1e14_per_cm2": {"P": 5.44, "Pa": 1.81}, "method": "Learned potentials made this structure. NEP89 quenched the two films, and PET-MAD relaxed them, and then, with every mass set to 25 u, melted the middle of the stack at 5000 K, held it at 3200 K for 4.5 ps, cooled it to 1400 K in 9 ps and then to 100 K, and relaxed it. r²SCAN at 500 eV (PAW, Γ point, dipole correction) then relaxed it for up to 12 steps, towards 0.12 eV/Å. Atoms tagged 0 stayed where the potentials put them, and those tagged 2 moved as one body. The undoped stacks' and crystalline oxides' values were calculated beforehand in the DFT code, with the same PAW files. A threshold shift is the vacuum step of a blank, which is the same stack with a layer of HfO₂, less this stack's. In trials with P alone, no chain of bonds joined the silica to the hafnia in 3 of 16 cells. The shift of such a cell is that of two separate faces with the oxide between them, and not of a bonded gate stack.", "check_against_measurements": "This method missed its check: for six elements, differences between mean shifts were 0.32 V off, where 0.25 was allowed and predicting no change gives 0.44. That supports a large change's direction, and not its size. The other quantities are unchecked. No measured shift was compared for P. No measured shift was compared for Pa.", "limits": "There is no silicon channel, gate metal or fixed charge, and the layer was put at the interface by hand. The potentials have no explicit long-range electrostatics. PET-MAD's energies favour large dipoles more than r²SCAN's do, so it probably exaggerates differences between layers. The slab's free faces can set its gap. The melt's height is fixed by an assumed volume for each oxide, which the added thickness mostly repeats.", "note": "This is one small glass. Its step scatters from glass to glass by 0.6 to 1.2 V, depending on the layer, so only the mean of many is a prediction. A state's shares are as the DFT code divides it among the atoms, and another division would give other shares.", "zero_of_the_shifts": "The blank only adds HfO₂ to HfO₂, which should shift nothing, yet its vacuum step lies 0.26 ± 0.05 V from that of the stack with no layer, for an unknown cause. So the zero of these shifts is unsure by about that much, and those from the blank were mostly more negative than the measured ones.", "threshold_shift_of_all_cells_V": {"mean": -0.594, "standard_error": 0.094, "cells": 126, "mean_from_the_stack_with_no_layer": -0.326}, "r2SCAN": {"vacuum_step_hafnia_less_silica_eV": -0.791, "slab_gap_eV": 2.397, "highest_filled_state_shares": {"O": 0.85, "Si": 0.01, "Hf": 0.01, "P": 0.0, "Pa": 0.13}, "lowest_empty_state_shares": {"O": 0.1, "Si": 0.0, "Hf": 0.0, "P": 0.0, "Pa": 0.9}, "threshold_shift_V": -0.78, "largest_force_left_eV_per_angstrom": 1.141, "dopants": {"P": {"effective_coordination_number": 3.86, "oxygen_bond_angstrom": 1.54, "share_of_its_oxygens_on_Si": 0.3, "share_of_its_oxygens_on_Hf": 0.39}, "Pa": {"effective_coordination_number": 4.71, "oxygen_bond_angstrom": 2.148, "share_of_its_oxygens_on_Si": 0.09, "share_of_its_oxygens_on_Hf": 0.36}}, "Si_O_Si_bridges": 43, "oxygens_on_one_Si": 10, "O_O_bonds": 0}, "structure_from_the_learned_potentials": {"cell_angstrom": [10.5, 10.5, 30.0], "elements": "O Si Si O O Si Si O O Si O O O O O O Si Si O O O O O Si O O O O O Si O O Si Si Si O O O O O Si O Si O O Si O Si O O O O O O Si Si Si O Si O Si O O O O O Si Si Si O O O O O O O Hf O O Hf Hf O Hf O Hf O O Hf O O O Hf O O Hf O Hf O O Hf O O O O Hf O O O Hf Hf O O O Hf O Hf O Hf O O O Hf O Hf O Hf O O O Hf O O Hf O O Hf O Hf O O O Hf O O O O P O O P O P O O O O O Pa P O O Pa O O O O O O O O P P", "tags": "0111011010010010000011001111000001011000110100110100011000110100110110001221211212112121121222211112112222122112222121112112211212111221221121221111111111111111111111111111", "positions_angstrom": [[3.617, 1.126, 7.229], [9.822, 2.233, 11.489], [7.372, 4.076, 10.931], [8.825, 3.467, 11.281], [2.63, 7.328, 5.402], [4.766, 4.335, 12.102], [2.46, 2.204, 11.3], [6.095, 4.151, 5.639], [6.359, 3.997, 12.223], [1.507, 3.139, 6.025], [9.418, 0.23, 5.856], [1.654, 8.213, 9.715], [2.141, 4.634, 5.786], [0.182, 6.115, 5.848], [6.492, 3.086, 9.934], [10.441, 2.784, 5.693], [6.279, 2.517, 5.829], [1.749, 6.162, 6.178], [7.219, 9.412, 6.708], [8.988, 1.961, 7.779], [2.671, 0.193, 14.664], [8.819, 3.264, 14.745], [2.459, 2.173, 5.128], [8.832, 9.543, 6.809], [3.574, 3.321, 11.716], [4.163, 7.97, 11.121], [7.314, 0.161, 9.468], [4.525, 9.696, 13.093], [9.32, 8.074, 6.412], [2.61, 7.685, 8.498], [4.846, 8.746, 6.169], [6.202, 2.205, 7.428], [6.778, 5.261, 6.63], [5.168, 8.565, 12.218], [9.443, 6.507, 6.784], [9.604, 1.209, 10.27], [7.212, 1.346, 14.503], [1.699, 2.822, 7.62], [9.465, 6.393, 8.416], [7.808, 2.2, 5.378], [6.977, 9.085, 9.829], [4.799, 5.382, 10.849], [3.26, 8.761, 5.945], [8.269, 8.112, 9.974], [5.09, 1.649, 5.113], [9.194, 1.832, 6.154], [2.722, 1.788, 9.75], [3.632, 0.483, 13.408], [9.324, 9.931, 8.307], [7.828, 5.571, 10.444], [3.969, 6.852, 8.811], [2.619, 8.9, 7.423], [6.53, 4.688, 8.129], [9.212, 1.556, 12.897], [5.637, 1.754, 15.026], [3.077, 2.262, 8.256], [6.088, 8.315, 7.075], [6.265, 6.781, 6.585], [8.936, 6.649, 9.911], [0.889, 2.638, 11.551], [3.602, 1.123, 5.598], [4.773, 1.634, 13.651], [8.343, 5.433, 6.285], [1.749, 6.509, 7.786], [2.726, 0.877, 12.144], [6.395, 9.113, 11.341], [5.746, 3.326, 8.506], [8.762, 0.793, 8.962], [3.838, 6.569, 10.434], [5.972, 8.356, 8.708], [3.092, 10.142, 5.095], [4.138, 3.494, 8.356], [2.066, 0.728, 19.343], [0.322, 7.898, 22.881], [0.37, 9.65, 24.836], [8.282, 6.117, 15.787], [1.736, 9.648, 23.361], [5.55, 7.347, 13.289], [9.56, 2.722, 21.158], [6.985, 2.641, 23.38], [0.145, 7.614, 20.886], [5.574, 0.896, 22.891], [0.473, 1.11, 20.683], [9.558, 0.864, 15.161], [9.577, 4.392, 24.472], [8.894, 8.21, 20.123], [8.429, 9.646, 24.901], [0.358, 4.304, 20.763], [6.845, 0.84, 19.095], [8.097, 4.391, 23.093], [4.37, 5.022, 17.692], [6.985, 6.142, 23.379], [3.172, 9.646, 24.896], [8.431, 6.145, 24.901], [1.736, 2.647, 23.358], [6.754, 9.658, 21.204], [5.457, 8.087, 20.802], [5.603, 3.234, 15.624], [8.915, 10.09, 17.21], [6.988, 9.643, 23.375], [2.763, 3.277, 14.594], [4.271, 2.252, 20.036], [5.615, 2.641, 24.852], [5.57, 4.391, 22.893], [1.735, 6.148, 23.361], [2.851, 7.898, 23.077], [9.522, 5.835, 20.586], [8.1, 7.893, 23.088], [9.575, 7.894, 24.471], [7.904, 6.362, 19.504], [6.681, 6.399, 21.043], [5.571, 7.887, 22.893], [8.43, 2.641, 24.905], [9.577, 0.895, 24.47], [5.616, 6.14, 24.852], [2.734, 9.238, 19.496], [0.32, 4.397, 22.88], [5.581, 0.991, 20.736], [1.404, 6.096, 21.342], [1.931, 4.999, 19.116], [0.372, 2.647, 24.837], [2.61, 2.765, 19.175], [3.051, 2.344, 17.296], [4.318, 4.395, 24.473], [5.615, 9.644, 24.842], [7.949, 9.579, 18.95], [1.755, 2.736, 21.259], [2.854, 0.896, 23.075], [6.925, 2.468, 21.139], [4.318, 7.894, 24.473], [1.194, 9.501, 21.047], [4.413, 5.126, 13.492], [8.273, 2.361, 19.653], [2.85, 4.4, 23.077], [0.371, 6.145, 24.838], [3.028, 0.44, 16.539], [0.324, 0.901, 22.879], [4.32, 0.894, 24.472], [9.311, 0.493, 19.78], [0.498, 2.864, 19.183], [8.102, 0.894, 23.085], [4.717, 7.032, 17.577], [3.173, 2.647, 24.888], [3.173, 6.148, 24.893], [0.071, 5.978, 17.82], [0.771, 0.527, 16.896], [8.659, 1.838, 14.315], [10.348, 6.602, 10.745], [2.503, 6.598, 17.189], [1.183, 7.398, 11.017], [9.165, 2.032, 17.346], [4.327, 6.642, 14.017], [6.4, 7.952, 16.304], [8.464, 7.628, 17.768], [3.412, 9.282, 17.61], [1.33, 7.578, 19.149], [4.626, 6.38, 15.512], [3.583, 4.172, 15.975], [1.51, 6.245, 18.27], [1.083, 8.265, 12.17], [3.977, 7.468, 19.506], [9.504, 4.303, 16.752], [6.665, 6.006, 17.721], [3.027, 7.25, 13.77], [4.202, 9.805, 20.692], [2.287, 6.223, 10.923], [6.369, 8.216, 19.013], [8.36, 4.254, 18.788], [4.979, 0.704, 16.067], [0.769, 4.03, 16.215], [9.795, 0.74, 16.745], [7.48, 6.987, 16.746]]}, "structure_after_r2SCAN": {"cell_angstrom": [10.5, 10.5, 30.0], "elements": "O Si Si O O Si Si O O Si O O O O O O Si Si O O O O O Si O O O O O Si O O Si Si Si O O O O O Si O Si O O Si O Si O O O O O O Si Si Si O Si O Si O O O O O Si Si Si O O O O O O O Hf O O Hf Hf O Hf O Hf O O Hf O O O Hf O O Hf O Hf O O Hf O O O O Hf O O O Hf Hf O O O Hf O Hf O Hf O O O Hf O Hf O Hf O O O Hf O O Hf O O Hf O Hf O O O Hf O O O O P O O P O P O O O O O Pa P O O Pa O O O O O O O O P P", "tags": "0111011010010010000011001111000001011000110100110100011000110100110110001221211212112121121222211112112222122112222121112112211212111221221121221111111111111111111111111111", "positions_angstrom": [[3.617, 1.126, 7.229], [9.924, 2.197, 11.551], [7.417, 4.02, 10.958], [8.84, 3.373, 11.374], [2.63, 7.328, 5.402], [4.802, 4.318, 12.121], [2.561, 2.14, 11.313], [6.095, 4.151, 5.639], [6.395, 3.999, 12.242], [1.507, 3.139, 6.025], [9.418, 0.23, 5.856], [1.677, 8.176, 9.752], [2.141, 4.634, 5.786], [0.182, 6.115, 5.848], [6.532, 3.071, 9.923], [10.441, 2.784, 5.693], [6.279, 2.517, 5.829], [1.749, 6.162, 6.178], [7.219, 9.412, 6.708], [8.988, 1.961, 7.779], [2.962, 0.044, 14.665], [9.408, 3.375, 14.975], [2.459, 2.173, 5.128], [8.832, 9.543, 6.809], [3.621, 3.292, 11.761], [4.186, 7.839, 11.203], [7.334, 0.138, 9.49], [4.686, 9.616, 13.069], [9.32, 8.074, 6.412], [2.61, 7.685, 8.498], [4.846, 8.746, 6.169], [6.202, 2.205, 7.428], [6.778, 5.261, 6.63], [5.256, 8.441, 12.233], [9.443, 6.507, 6.784], [9.611, 1.178, 10.325], [7.565, 1.632, 14.517], [1.699, 2.822, 7.62], [9.465, 6.393, 8.416], [7.808, 2.2, 5.378], [7.009, 9.051, 9.82], [4.831, 5.305, 10.814], [3.26, 8.761, 5.945], [8.304, 8.08, 9.94], [5.09, 1.649, 5.113], [9.194, 1.832, 6.154], [2.8, 1.746, 9.748], [3.863, 0.444, 13.41], [9.324, 9.931, 8.307], [7.9, 5.504, 10.457], [3.969, 6.852, 8.811], [2.619, 8.9, 7.423], [6.53, 4.688, 8.129], [9.607, 1.63, 13.089], [5.931, 1.866, 14.882], [3.077, 2.262, 8.256], [6.088, 8.315, 7.075], [6.265, 6.781, 6.585], [8.963, 6.617, 9.916], [0.993, 2.595, 11.502], [3.602, 1.123, 5.598], [5.102, 1.543, 13.515], [8.343, 5.433, 6.285], [1.749, 6.509, 7.786], [2.901, 0.843, 12.168], [6.454, 8.985, 11.326], [5.746, 3.326, 8.506], [8.778, 0.792, 8.989], [3.864, 6.495, 10.417], [5.972, 8.356, 8.708], [3.092, 10.142, 5.095], [4.138, 3.494, 8.356], [2.948, 1.272, 19.699], [1.248, 8.428, 23.161], [1.296, 10.179, 25.116], [8.406, 5.732, 16.174], [2.662, 10.178, 23.641], [5.686, 7.231, 13.303], [10.454, 3.291, 21.455], [7.911, 3.171, 23.66], [1.056, 8.116, 21.184], [6.5, 1.426, 23.171], [1.419, 1.663, 20.95], [9.772, 0.936, 15.443], [10.503, 4.922, 24.752], [9.9, 8.66, 20.21], [9.355, 10.175, 25.181], [1.271, 4.824, 21.052], [7.637, 1.448, 19.439], [9.022, 4.921, 23.373], [4.645, 4.83, 17.974], [7.911, 6.672, 23.659], [4.098, 10.176, 25.176], [9.357, 6.675, 25.181], [2.662, 3.177, 23.638], [7.679, 10.179, 21.441], [6.342, 8.536, 21.009], [5.788, 3.394, 15.361], [9.502, 10.385, 17.677], [7.914, 10.173, 23.655], [3.135, 2.667, 14.916], [5.122, 2.829, 20.293], [6.541, 3.171, 25.132], [6.496, 4.92, 23.173], [2.661, 6.678, 23.641], [3.777, 8.428, 23.357], [10.41, 6.334, 20.912], [9.026, 8.423, 23.368], [10.501, 8.424, 24.751], [8.796, 6.853, 19.806], [7.58, 6.898, 21.382], [6.497, 8.417, 23.172], [9.356, 3.171, 25.185], [10.503, 1.424, 24.75], [6.542, 6.669, 25.132], [3.555, 9.764, 19.686], [1.246, 4.926, 23.16], [6.368, 1.566, 21.033], [2.34, 6.638, 21.627], [2.659, 5.522, 19.439], [1.298, 3.177, 25.117], [3.529, 3.362, 19.304], [3.562, 2.55, 17.478], [5.244, 4.925, 24.753], [6.54, 10.173, 25.122], [8.704, 10.202, 19.57], [2.665, 3.288, 21.523], [3.78, 1.425, 23.355], [7.786, 3.003, 21.476], [5.244, 8.424, 24.753], [2.107, 9.978, 21.308], [4.359, 5.098, 13.504], [9.135, 2.893, 20.024], [3.775, 4.93, 23.357], [1.297, 6.675, 25.118], [3.343, 0.766, 16.467], [1.25, 1.431, 23.159], [5.246, 1.424, 24.752], [10.159, 1.053, 20.179], [1.372, 3.343, 19.435], [9.028, 1.424, 23.365], [5.201, 6.803, 17.801], [4.099, 3.176, 25.168], [4.099, 6.678, 25.173], [0.804, 6.33, 18.046], [1.25, 0.87, 16.978], [9.058, 2.0, 14.504], [10.372, 6.577, 10.752], [3.163, 6.962, 17.396], [1.238, 7.307, 11.032], [9.794, 2.372, 17.566], [4.536, 6.584, 14.177], [6.752, 7.711, 16.616], [9.075, 7.485, 17.764], [3.709, 9.862, 17.779], [2.106, 8.035, 19.36], [5.045, 6.176, 15.58], [3.846, 4.114, 15.972], [2.194, 6.696, 18.527], [1.217, 8.076, 12.255], [4.902, 7.912, 19.568], [10.222, 4.588, 17.007], [7.115, 6.129, 18.386], [3.261, 7.273, 14.156], [5.161, 10.285, 20.791], [2.308, 6.117, 10.863], [7.466, 8.622, 19.394], [9.264, 4.682, 18.994], [5.346, 0.902, 16.015], [1.483, 4.428, 16.296], [10.26, 1.005, 16.98], [7.872, 6.824, 17.13]]}, "run_times": ["melt and quench of 2 cells with the learned potential PET-MAD, 64 runs (172 atoms): 2,131 to 17,304 s each on 4 vCPUs (AMD EPYC, Intel Xeon).", "r²SCAN relaxation, 128 runs (172 atoms): 285 to 2,963 s each on 16 vCPUs (AMD EPYC, Intel Xeon).", "HSE06 single point, 4 runs (172 atoms): 396 to 627 s each on 16 vCPUs (AMD EPYC)."]}